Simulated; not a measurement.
{"stack_from_the_bottom_up": "Al-terminated CuAl2(110) | about 7.5 Cl atoms per nm² | Al2-terminated CuAl2(110)", "subject": "The electrical resistance and the adhesion of a join that holds foreign atoms, such as an etch, a precursor or the air leaves, as at the floor of a via in a chip's wiring.", "series": ["Conductors on both sides of about 7.5 Cl atoms per nm² (what changes is the conductor)", "Cl between two crystals of Al-terminated CuAl2(110) (what changes is its amount)", "About 7.5 foreign atoms per nm² between two crystals of Al-terminated CuAl2(110) (what changes is their element)"], "method": {"structure": "Plane-wave PAW r²SCAN in our DFT code, at 0 K, with a smooth cutoff centred on 450 eV and no spin–orbit coupling. The slab has 107 atoms and 61 Å², with vacuum beyond it and a dipole correction. Its crystals share one plane lattice, at which each bulk was relaxed along the normal. Each lead's outer planes keep that bulk's spacing, and the upper ones move as one block. The rest was relaxed with 12 k-points in the plane and 0.2 eV of Gaussian smearing, without spin.", "search": "The learned potentials PET-MAD-XS and PET-MAD proposed forms, in 1,215 relaxations and short anneals. Those varied each crystal's translation and twin, the foreign atoms' places, those of a compound's unlike atoms, and the number of each lead's atoms at its face (by whole formula units), which come from or go to its bulk. 2 of 4 independent searches ended within 0.01 J/m² of PET-MAD's lowest. r²SCAN relaxed 12 forms, and the lowest that kept both leads' crystals whole is given. The faces, their orientation and the repeat were chosen, and the foreign atoms were kept at the join and from forming a gas's molecules, so their loss wasn't tried.", "resistance": "Landauer transmission at zero bias between two semi-infinite perfect crystals, from plane-wave PAW DFT in our DFT code, in r²SCAN, PBEsol and LAK (the meta-GGA of Lebeda, Aschebrock and Kümmel), all on one structure. The junction's potential comes from a slab of 194 atoms, with about 15 Å or more of each crystal, k-points that span 38 Å or more, a Gaussian smearing of 0.1 eV and no search for lower electronic states. Each crystal's potential comes from a bulk run of its own. The plane waves fade out smoothly around 450 eV in r²SCAN, 390 eV in PBEsol and 570 eV in LAK. The conductance per area, G, is averaged over the electrons' energies at 300 K, with the atoms at rest, and is summed over 1,416 inequivalent k-points in r²SCAN, which the program refined. With G₁ and G₂ the perfect crystals' ballistic conductances, the specific resistance is 1/G − (1/G₁ + 1/G₂)/2, a formula that takes the arriving electrons' directions to be randomised. 1 fΩ m² is 10⁻¹⁵ Ω m².", "adhesion": "The work of separation is the least that was found for a cut at the join, with the foreign atoms free to take any place on either face, so a fast crack may need more. The leads' atoms only relax after each such move, though that can rebuild a face. None comes from or goes to the bulk on parting, so the faces keep any vacancies of the join. The potentials relaxed 693 partings, and r²SCAN their best 6. Those came from two independent searches, whose works agreed within 0.01 J/m². They tried other places for the foreign atoms only in cuts that ran among them or within about a plane of the nearest, though then from any depth, and only relaxed the other cuts. Each half keeps the stack's plane lattice, and was shaken and relaxed by r²SCAN, with no other search for reconstructions. The energies are single points with 28 k-points and 0.15 eV of smearing, extrapolated to none, each with a search for lower electronic states, which tries other magnetic orders in r²SCAN only. PBEsol and RPBE use r²SCAN's structures, scaled evenly to their own mean volume of the two leads."}, "checks_and_errors": {"resistance": "This method missed its lab check. On sharp joins of 27 pairs of elemental metals, the main method differed from the resistances measured in cold, mostly sputtered multilayers by a factor of 1.8 on average, with 16 too high, and several off by over threefold. A magnet counted by a quarter of the sum of its two spins' resistances. Without the 4 pairs that mix most in those samples the mean factor was 1.6. Where two pairs' measurements differ by over 75%, it ordered them rightly 83% of the time. Through a layer of h-BN it was many orders of magnitude under the one measurement, whose transferred sheet may not have been in clean contact. We found no usable measurement for a conducting liner, a residue or a compound's join. As a second code, SIESTA with TBtrans repeated 88 of our smaller junctions in PBEsol, on the same structures and by the same formula. Of those, 53 had a liner or residue, and 81 were drawn at random. It gave no result on 2 more. It hadn't finished 2 more. Our DFT code's whole resistance differed from SIESTA's by a median 1.9%, and by at most 17%.", "adhesion": "Works of adhesion missed our lab check, on 12 similar pairs, nearly all with Cu. Clean cells at 0 K differed from the measurements, most of which were made hot, by 99% of their size on average (10 too high).", "our_tests_of_these_stacks": "In 12 stacks, longer leads with refined k-points moved the resistance by under 4%, but by 9% through graphene. In eight, denser k-points moved the work by under 1%. The structure is far less sure. Nearly tied forms have differed twofold in resistance. In ten such joins a repeat of 1.6 to 2 times the area, with nearly the same amount, changed the resistance by a median 11% and by up to 33%. It changed the work by a median 11% and by up to 43%, except that the weakest join's doubled. Those changes include any misses of the searches. In 12 drawn at random, a search of twice the effort from another seed ended over 0.01 J/m² lower twice and higher twice, by up to 0.09 J/m² (about 4% of a typical work). ", "limits": "A join with foreign atoms is in the lowest form that was found with the conductors' faces free to rearrange, and not as a process would leave it. Leads of one conductor are aligned or twinned, so their clean join has no ordinary grain boundary and little or no resistance, whereas two conductors' has its own. The repeat is too small for wide islands. Semilocal functionals can make an oxide or a halide conduct too well."}, "layers_in_r²SCAN": {"lower CuAl2": {"crystal": "θ phase", "surface_cells": 3, "principal_strains_in_the_plane_percent": [0.0, 0.0], "strain_along_the_normal_percent": 0.0}, "Cl": {"atoms": {"Cl": 5}, "atoms_per_nm2": 8.2, "range_of_their_heights_A": 2.2}, "upper CuAl2": {"crystal": "θ phase", "surface_cells": 3, "principal_strains_in_the_plane_percent": [0.0, 0.0], "strain_along_the_normal_percent": 0.0, "least_angle_between_its_closest_rows_and_those_of_the_crystal_below_deg": 0}, "the_conductor's_atoms_at_the_join_beyond_two_perfect_faces": 0}, "resistance": {"by_method": {"r²SCAN": {"specific_resistance_fOhm_m2": 267, "conductance_per_fOhm_m2": 0.003728, "perfect_crystal's_ballistic_conductance_per_fOhm_m2": 0.893, "percent_of_channels_reflected": 99.6, "program's_estimate_of_the_k_sum's_error_in_the_conductance_percent": 1.0}, "PBEsol": {"specific_resistance_fOhm_m2": 205, "conductance_per_fOhm_m2": 0.004858, "perfect_crystal's_ballistic_conductance_per_fOhm_m2": 0.919, "percent_of_channels_reflected": 99.5, "program's_estimate_of_the_k_sum's_error_in_the_conductance_percent": 1.0}, "LAK": {"specific_resistance_fOhm_m2": 275, "conductance_per_fOhm_m2": 0.003622, "perfect_crystal's_ballistic_conductance_per_fOhm_m2": 0.879, "percent_of_channels_reflected": 99.6, "program's_estimate_of_the_k_sum's_error_in_the_conductance_percent": 1.0}}, "range_across_methods_as_percent_of_their_mean": 28.2, "what_it_adds_to_a_via_of_10_by_10_nm_in_r²SCAN_ohm": 2670}, "adhesion": {"the weakest cut": {"work_of_separation_J_m2": {"r²SCAN": 0.03, "PBEsol": 0.01, "RPBE": -0.03}, "Cl_atoms_on_each_half": {"lower": 3, "upper": 2}, "outer_layers_of_each_relaxed_half_ending_at_its_face": {"lower": "6 Cu + 3 Al (over 0.7 Å) / 3 Al / 1 Al / 3 Cl", "upper": "6 Cu / 3 Al / 5 Al / 2 Cl"}, "work_functions_of_the_parted_faces_in_r²SCAN_eV": {"lower half": 4.59, "upper half": 4.43}}}, "other_low_forms": [{"r²SCAN_energy_over_the_given_form_J_m2": 0.014, "r²SCAN_specific_resistance_fOhm_m2": 128, "doubts": ["Some of these results are doubtful; see the notes after them."], "notes_on_the_results": {"doubts": ["In r²SCAN: under 1% of the channels pass, so this is tunnelling, for which the method gives only trends and orders of magnitude."]}}, {"r²SCAN_energy_over_the_given_form_J_m2": 0.028, "r²SCAN_specific_resistance_fOhm_m2": 124, "doubts": ["Some of these results are doubtful; see the notes after them."], "notes_on_the_results": {"doubts": ["In r²SCAN: under 1% of the channels pass, so this is tunnelling, for which the method gives only trends and orders of magnitude."]}}], "with_copper_for_comparison": {"Cu(111) | about 7.5 Cl atoms per nm² | Cu(111)": {"specific_resistance_fOhm_m2": {"r²SCAN": 3.69, "PBEsol": 2.92, "LAK": 4.34}, "work_of_separation_J_m2": {"r²SCAN": 0.26, "PBEsol": 0.26, "RPBE": -0.12}}}, "bonds_and_charges_in_r²SCAN": {"Cl": {"its_atoms": {"Cl": {"atoms": 5}}, "their_neighbours": {"Cl-Al": {"shortest_A": 2.26, "within_2.68_A": {"for_each_atom": 2.0, "mean_A": 2.35}}, "Cl-Cl": {"shortest_A": 3.36}, "Cl-Cu": {"shortest_A": 3.55}}, "the_leads'_atoms_that_it_touches_beyond_that_range": {"Al": {"atoms": 8}}}, "the leads' deeper relaxed planes": {"lower CuAl2": {"Al": {"atoms": 12}, "Cu": {"atoms": 6}}, "upper CuAl2": {"Al": {"atoms": 15}, "Cu": {"atoms": 6}}}}, "notes": ["From the bottom up, the repeat's layers of atoms around the Cl are 6 Cu + 3 Al (over 0.7 Å) / 3 Al / 1 Al / 3 Cl / 2 Cl / 5 Al / 3 Al / 6 Cu, with 0.9, 1.3, 1.0, 2.2, 1.8, 1.3 and 0.7 Å between their mean heights. One plane there is crossed by no bond of under 2.94 Å between the leads' atoms.", "A small or negative work, as in r²SCAN, PBEsol and RPBE, is unsure, since these methods have no long-range dispersion and only r²SCAN relaxed the gap. A negative one can mean that the rearranged halves lie lower, or that the faces repel at that gap in that method.", "In r²SCAN, PBEsol and LAK: under 1% of the channels pass, so this is tunnelling, for which the method gives only trends and orders of magnitude."], "structure": {"about": "The relaxed slab. Its first 21 atoms and its next 27 are perfect crystal, which the lower and the upper lead continue.", "cell_A": [[8.357, 0.0, 0.0], [-4.0471, 7.3117, 0.0], [0.0, 0.0, 42.0]], "atoms_A": [["Al", 5.603, 0.054, 10.744], ["Al", -2.666, 4.929, 10.744], ["Al", 1.469, 2.492, 10.744], ["Al", 2.85, 0.109, 9.392], ["Al", 2.937, 4.983, 9.392], ["Al", -1.285, 2.546, 9.392], ["Al", 4.222, 2.437, 9.392], ["Al", 0.0, 0.0, 9.392], ["Al", 0.088, 4.874, 9.392], ["Al", 1.469, 2.492, 8.041], ["Al", 5.603, 0.054, 8.041], ["Al", -2.666, 4.929, 8.041], ["Cu", 1.425, 0.054, 7.27], ["Cu", 1.512, 4.929, 7.27], ["Cu", 5.647, 2.492, 7.27], ["Cu", -0.555, 6.147, 7.27], ["Cu", 3.58, 3.71, 7.27], ["Cu", -0.642, 1.273, 7.27], ["Al", 3.536, 1.273, 6.5], ["Al", 3.624, 6.147, 6.5], ["Al", -0.599, 3.71, 6.5], ["Cu", 7.539, 1.12, 28.961], ["Cu", -0.73, 5.994, 28.961], ["Cu", 3.405, 3.557, 28.961], ["Cu", 5.472, 2.338, 28.961], ["Cu", -2.798, 7.213, 28.961], ["Cu", 1.337, 4.775, 28.961], ["Al", 5.516, 4.775, 29.732], ["Al", 1.293, 2.338, 29.732], ["Al", 1.381, 7.213, 29.732], ["Al", -0.088, 4.721, 31.083], ["Al", 4.047, 2.284, 31.083], ["Al", 4.135, 7.158, 31.083], ["Al", 6.897, 2.393, 31.083], ["Al", -1.373, 7.267, 31.083], ["Al", 2.762, 4.83, 31.083], ["Al", 1.293, 2.338, 32.435], ["Al", 1.381, 7.213, 32.435], ["Al", 5.516, 4.775, 32.435], ["Cu", -2.798, 7.213, 33.205], ["Cu", 1.337, 4.775, 33.205], ["Cu", 5.472, 2.338, 33.205], ["Cu", 7.539, 1.12, 33.205], ["Cu", -0.73, 5.994, 33.205], ["Cu", 3.405, 3.557, 33.205], ["Al", -0.774, 3.557, 33.975], ["Al", 3.361, 1.12, 33.975], ["Al", 3.448, 5.994, 33.975], ["Al", 5.557, 0.055, 16.408], ["Al", -2.678, 4.912, 16.42], ["Al", 1.487, 2.454, 16.411], ["Cu", 1.491, 4.903, 15.723], ["Cu", 5.639, 2.484, 15.718], ["Cu", 1.426, 0.043, 15.644], ["Cu", 3.574, 3.702, 15.719], ["Cu", -0.658, 1.244, 15.723], ["Cu", -0.569, 6.145, 15.644], ["Al", 3.599, 6.126, 15.147], ["Al", -0.609, 3.68, 15.147], ["Al", 3.547, 1.297, 14.985], ["Al", 0.862, 6.195, 13.59], ["Al", 4.989, 3.74, 13.593], ["Al", 0.779, 1.319, 13.59], ["Al", 6.296, 1.241, 13.597], ["Al", -1.983, 6.091, 13.561], ["Al", 2.17, 3.674, 13.598], ["Al", 3.538, 1.277, 12.255], ["Al", 3.623, 6.144, 12.305], ["Al", -0.601, 3.708, 12.306], ["Cu", -0.555, 6.145, 11.486], ["Cu", 3.581, 3.716, 11.484], ["Cu", -0.644, 1.272, 11.497], ["Cu", 1.512, 4.928, 11.497], ["Cu", 5.651, 2.496, 11.484], ["Cu", 1.422, 0.053, 11.486], ["Al", 0.015, -0.006, 22.568], ["Al", -0.038, 4.951, 22.569], ["Al", 2.916, 5.163, 22.782], ["Al", -1.233, 2.683, 22.781], ["Al", -1.344, 7.301, 22.709], ["Al", 5.536, 4.8, 23.909], ["Al", 1.305, 2.337, 24.028], ["Al", 1.38, 7.217, 24.018], ["Cu", 5.504, 2.363, 24.648], ["Cu", -2.795, 7.187, 24.834], ["Cu", 1.337, 4.789, 24.707], ["Cu", 3.419, 3.593, 24.651], ["Cu", 7.557, 1.119, 24.706], ["Cu", -0.747, 5.978, 24.836], ["Al", 3.47, 5.988, 25.62], ["Al", -0.785, 3.568, 25.62], ["Al", 3.392, 1.161, 25.439], ["Al", -2.176, 5.901, 26.918], ["Al", 1.992, 3.54, 26.835], ["Al", 6.145, 1.093, 26.834], ["Al", 4.807, 3.568, 26.823], ["Al", 0.625, 1.206, 26.869], ["Al", 0.717, 6.079, 26.87], ["Al", -0.769, 3.552, 28.254], ["Al", 3.36, 1.118, 28.153], ["Al", 3.442, 5.996, 28.254], ["Cl", 7.328, 1.361, 20.912], ["Cl", 1.868, 1.775, 18.719], ["Cl", -2.333, 5.496, 18.816], ["Cl", 4.769, 0.074, 18.712], ["Cl", 1.67, 4.673, 20.917], ["Al", -1.324, 7.222, 17.758]]}, "run_times": ["r²SCAN relaxation of a bulk crystal, in our DFT code (6 atoms): 13 s on 16 vCPUs (AMD EPYC).", "r²SCAN relaxation of the bulk crystals on their common plane lattice, in our DFT code (6 atoms): 15 s on 16 vCPUs (AMD EPYC).", "search for the stack's forms with the learned potentials PET-MAD-XS and PET-MAD, 4 runs (107 to 110 atoms): 927 to 2,221 s each on 16 vCPUs (AMD EPYC, Intel Xeon).", "r²SCAN relaxation of the stack, in our DFT code, 12 runs (107 to 110 atoms): 12 to 22 s each on one H200.", "r²SCAN single point of a strained bulk crystal, in our DFT code (6 atoms): 23 s on 16 vCPUs (AMD EPYC).", "r²SCAN single point, in our DFT code, 5 runs (52 to 107 atoms): 19 to 30 s each on one H200.", "search for the weakest cut with the learned potentials PET-MAD-XS and PET-MAD, 2 runs (107 atoms): 186 to 246 s each on 16 vCPUs (AMD EPYC).", "r²SCAN relaxation of one of the parted halves, in our DFT code, 12 runs (49 to 58 atoms): 8 to 15 s each on one H200.", "PBEsol relaxation of a bulk crystal, in our DFT code (6 atoms): 15 s on 16 vCPUs (AMD EPYC).", "PBEsol single point, in our DFT code, 3 runs (52 to 107 atoms): 12 to 17 s each on one H200.", "RPBE relaxation of a bulk crystal, in our DFT code (6 atoms): 29 s on 16 vCPUs (AMD EPYC).", "RPBE single point, in our DFT code, 3 runs (52 to 107 atoms): 13 to 18 s each on one H200.", "r²SCAN transmission in our DFT code, 6 runs (194 atoms): 51 to 290 s each on one H200.", "PBEsol transmission in our DFT code, 2 runs (194 atoms): 48 to 200 s each on one H200.", "LAK transmission in our DFT code, 2 runs (194 atoms): 75 to 366 s each on one H200."]}